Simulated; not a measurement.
{"material": "amorphous Ta₀.₆Ga₀.₄O₂.₁ on GaN", "family": "amorphous insulators on GaN and silicon carbide", "design": {"channel": "GaN", "host": "Ta", "guest": "Ga", "share": 0.4, "nitrogen": 0}, "what": "one periodic stack of amorphous Ta₀.₆Ga₀.₄O₂.₁ and GaN(0001), with two interfaces", "formula": "Ga134Ta22H18N120O85", "method": "Quenched from the melt with the learned potential PET-MAD, and partly relaxed in r²SCAN with the channel's inner planes held. The barriers use this stack's line-up, HSE06 edges for the channel, and dielectric-dependent PBE0 edges for the vibrating glass. The channel is two mirrored halves, whose backs are capped with hydrogen and face each other across a gap.", "check_against_measurements": {"summary": "Barriers for holes were compared with 18 photoemission values from three groups, mostly of simple oxides on GaN. A change of insulator within one group's values was 0.63 eV off, against 1.03 eV for predicting no change, but among the metal oxides alone it was hardly better than predicting no change. Barriers for electrons failed the same check (1.6 eV off, no better than no change), and oxynitrides, the interface's own dipole and the other properties are unchecked.", "properties": {"barrier for holes": {"bar": "missed, with an error in a change of 0.63 eV, where 0.5 was allowed and predicting no change gives 1.03", "least_change_taken_as_resolved": "0.65 eV"}}, "failed": {"barrier for electrons": "an error in a change of 1.63 eV, against a bar of 0.50 and 1.60 for predicting no change"}}, "known_limit": "Against 12 measured cases on GaN and SiC, ten of this method's conduction edges were within about 0.8 eV, as often high as low. MgO's was about 3 eV too low, and that of an oxide of Al and Ti 1.5 eV too high. So a change in the barrier for electrons between insulators was no better than predicting none.", "caveats": ["By our own rule, a cell is partly crystallised if its cations' strongest Bragg peak is over half a perfect crystal's. Glassy ones have 0.15 to 0.4 of it, and some lie between.", "The hybrid's gaps of these glasses can miss those of real films by about 2 eV either way. Silica's is 9.9 eV against a measured 8.9 (Afanas'ev and Stesmans, 2000), and MgO's barriers on GaN are 2.3 eV for holes and 0.1 for electrons, against a measured 1.2 and 2.8 (Supardan and colleagues, 2019)."], "against_photoemission": "This very pair wasn't compared. In the check's Ta₂O₅ on GaN, the insulator's conduction edge over the channel's valence edge is 0.78 eV above one group's measured value, and the barrier for holes is 0.44 eV above one group's measured value. This design may miss by another amount.", "quench_ps": 13.8, "partly_crystallised": false, "strongest_bragg_peak_of_the_cations": 0.297, "barriers_ev": {"electrons": 0.827, "holes": 2.08}, "r2scan_gap_at_one_k_point_ev": 2.428, "largest_force_left_ev_angstrom": 0.093, "structure_from_learned_potential": {"lattice_angstrom": [[9.567, 5.524, 0.0], [-9.567, 5.524, 0.0], [0.0, 0.0, 46.85]], "sites_fractional": [["Ga", 0.9982, 0.501, 0.5982], ["Ga", 0.1662, 0.832, 0.5983], ["Ga", 0.0004, 0.9987, 0.6022], ["Ga", 0.1678, 0.3377, 0.5965], ["Ga", 0.3341, 0.6694, 0.5976], ["Ga", 0.3332, 0.1656, 0.597], ["Ga", 0.5008, 0.5013, 0.5983], ["Ga", 0.6662, 0.8316, 0.6006], ["Ga", 0.5022, 0.0034, 0.5999], ["Ga", 0.6645, 0.3303, 0.5988], ["Ga", 0.8348, 0.6648, 0.5994], ["Ga", 0.8301, 0.1657, 0.6002], ["N", 0.1645, 0.6637, 0.584], ["N", 0.3353, 0.0009, 0.5848], ["N", 0.1635, 0.1658, 0.5857], ["N", 0.336, 0.5039, 0.584], ["N", 0.5016, 0.8361, 0.5857], ["N", 0.5004, 0.3336, 0.5848], ["N", 0.6686, 0.6662, 0.5858], ["N", 0.8358, 0.001, 0.5866], ["N", 0.6664, 0.1654, 0.585], ["N", 0.8308, 0.4964, 0.5848], ["N", 0.9991, 0.8348, 0.586], ["N", 0.9969, 0.3321, 0.5857], ["Ga", 0.1663, 0.6661, 0.5431], ["Ga", 0.3341, 0.9998, 0.5435], ["Ga", 0.1651, 0.1653, 0.5437], ["Ga", 0.3342, 0.5011, 0.5429], ["Ga", 0.5008, 0.8343, 0.5439], ["Ga", 0.5006, 0.3336, 0.5434], ["Ga", 0.6673, 0.667, 0.544], ["Ga", 0.8342, 0.0002, 0.5447], ["Ga", 0.6666, 0.1662, 0.5437], ["Ga", 0.8329, 0.4995, 0.5435], ["Ga", 0.9997, 0.8341, 0.5442], ["Ga", 0.9986, 0.3328, 0.5437], ["N", 0.0, 0.5, 0.5298], ["N", 0.1667, 0.8333, 0.5298], ["N", 0.0, 0.0, 0.5298], ["N", 0.1667, 0.3333, 0.5298], ["N", 0.3333, 0.6667, 0.5298], ["N", 0.3333, 0.1667, 0.5298], ["N", 0.5, 0.5, 0.5298], ["N", 0.6667, 0.8333, 0.5298], ["N", 0.5, 0.0, 0.5298], ["N", 0.6667, 0.3333, 0.5298], ["N", 0.8333, 0.6667, 0.5298], ["N", 0.8333, 0.1667, 0.5298], ["Ga", 0.0, 0.5, 0.488], ["Ga", 0.1667, 0.8333, 0.488], ["Ga", 0.0, 0.0, 0.488], ["Ga", 0.1667, 0.3333, 0.488], ["Ga", 0.3333, 0.6667, 0.488], ["Ga", 0.3333, 0.1667, 0.488], ["Ga", 0.5, 0.5, 0.488], ["Ga", 0.6667, 0.8333, 0.488], ["Ga", 0.5, 0.0, 0.488], ["Ga", 0.6667, 0.3333, 0.488], ["Ga", 0.8333, 0.6667, 0.488], ["Ga", 0.8333, 0.1667, 0.488], ["N", 0.1667, 0.6667, 0.4743], ["N", 0.3333, 1.0, 0.4743], ["N", 0.1667, 0.1667, 0.4743], ["N", 0.3333, 0.5, 0.4743], ["N", 0.5, 0.8333, 0.4743], ["N", 0.5, 0.3333, 0.4743], ["N", 0.6667, 0.6667, 0.4743], ["N", 0.8333, 1.0, 0.4743], ["N", 0.6667, 0.1667, 0.4743], ["N", 0.8333, 0.5, 0.4743], ["N", 0.0, 0.8333, 0.4743], ["N", 1.0, 0.3333, 0.4743], ["Ga", 0.1667, 0.6667, 0.4326], ["Ga", 0.3333, 1.0, 0.4326], ["Ga", 0.1667, 0.1667, 0.4326], ["Ga", 0.3333, 0.5, 0.4326], ["Ga", 0.5, 0.8333, 0.4326], ["Ga", 0.5, 0.3333, 0.4326], ["Ga", 0.6667, 0.6667, 0.4326], ["Ga", 0.8333, 1.0, 0.4326], ["Ga", 0.6667, 0.1667, 0.4326], ["Ga", 0.8333, 0.5, 0.4326], ["Ga", 0.0, 0.8333, 0.4326], ["Ga", 1.0, 0.3333, 0.4326], ["N", 0.0, 0.5, 0.4189], ["N", 0.1667, 0.8333, 0.4189], ["N", 0.0, 0.0, 0.4189], ["N", 0.1667, 0.3333, 0.4189], ["N", 0.3333, 0.6667, 0.4189], ["N", 0.3333, 0.1667, 0.4189], ["N", 0.5, 0.5, 0.4189], ["N", 0.6667, 0.8333, 0.4189], ["N", 0.5, 0.0, 0.4189], ["N", 0.6667, 0.3333, 0.4189], ["N", 0.8333, 0.6667, 0.4189], ["N", 0.8333, 0.1667, 0.4189], ["Ga", 0.0, 0.5, 0.3771], ["Ga", 0.1667, 0.8333, 0.3771], ["Ga", 0.0, 0.0, 0.3771], ["Ga", 0.1667, 0.3333, 0.3771], ["Ga", 0.3333, 0.6667, 0.3771], ["Ga", 0.3333, 0.1667, 0.3771], ["Ga", 0.5, 0.5, 0.3771], ["Ga", 0.6667, 0.8333, 0.3771], ["Ga", 0.5, 0.0, 0.3771], ["Ga", 0.6667, 0.3333, 0.3771], ["Ga", 0.8333, 0.6667, 0.3771], ["Ga", 0.8333, 0.1667, 0.3771], ["N", 0.1667, 0.6667, 0.3635], ["N", 0.3333, 1.0, 0.3635], ["N", 0.1667, 0.1667, 0.3635], ["N", 0.3333, 0.5, 0.3635], ["N", 0.5, 0.8333, 0.3635], ["N", 0.5, 0.3333, 0.3635], ["N", 0.6667, 0.6667, 0.3635], ["N", 0.8333, 1.0, 0.3635], ["N", 0.6667, 0.1667, 0.3635], ["N", 0.8333, 0.5, 0.3635], ["N", 0.0, 0.8333, 0.3635], ["N", 1.0, 0.3333, 0.3635], ["H", 0.3333, 1.0, 0.3417], ["H", 0.1667, 0.1667, 0.3417], ["H", 0.3333, 0.5, 0.3417], ["H", 0.5, 0.8333, 0.3417], ["H", 0.6667, 0.6667, 0.3417], ["H", 0.6667, 0.1667, 0.3417], ["H", 0.8333, 0.5, 0.3417], ["H", 0.0, 0.8333, 0.3417], ["H", 1.0, 0.3333, 0.3417], ["Ga", 0.0068, 0.5052, 0.9965], ["Ga", 0.1669, 0.8337, 0.9998], ["Ga", 0.0026, 0.0021, 0.0015], ["Ga", 0.1643, 0.3316, 0.0032], ["Ga", 0.3323, 0.6618, 0.9997], ["Ga", 0.3358, 0.1732, 0.9988], ["Ga", 0.5046, 0.4998, 0.9994], ["Ga", 0.6651, 0.8317, 0.9992], ["Ga", 0.4988, 0.9975, 0.0027], ["Ga", 0.6652, 0.3301, 0.0013], ["Ga", 0.835, 0.6737, 0.9983], ["Ga", 0.8346, 0.169, 0.9989], ["N", 0.1693, 0.6682, 0.0135], ["N", 0.3329, 0.0039, 0.0127], ["N", 0.1695, 0.1673, 0.015], ["N", 0.3367, 0.4984, 0.0137], ["N", 0.4979, 0.8292, 0.014], ["N", 0.5011, 0.334, 0.0145], ["N", 0.6679, 0.6678, 0.0137], ["N", 0.8323, 0.0008, 0.0125], ["N", 0.6678, 0.1649, 0.0146], ["N", 0.836, 0.503, 0.0106], ["N", 0.0011, 0.8338, 0.0143], ["N", 0.9966, 0.3364, 0.0137], ["Ga", 0.1669, 0.6665, 0.0549], ["Ga", 0.3326, 0.0008, 0.055], ["Ga", 0.1676, 0.1665, 0.056], ["Ga", 0.3348, 0.5004, 0.0553], ["Ga", 0.4998, 0.8319, 0.0554], ["Ga", 0.4996, 0.3334, 0.0555], ["Ga", 0.6671, 0.6668, 0.055], ["Ga", 0.8328, 0.0002, 0.0548], ["Ga", 0.6675, 0.1667, 0.0558], ["Ga", 0.8348, 0.5013, 0.054], ["Ga", 0.9999, 0.8329, 0.0554], ["Ga", 0.9985, 0.3341, 0.0552], ["N", 0.0, 0.5, 0.0691], ["N", 0.1667, 0.8333, 0.0691], ["N", 0.0, 0.0, 0.0691], ["N", 0.1667, 0.3333, 0.0691], ["N", 0.3333, 0.6667, 0.0691], ["N", 0.3333, 0.1667, 0.0691], ["N", 0.5, 0.5, 0.0691], ["N", 0.6667, 0.8333, 0.0691], ["N", 0.5, 0.0, 0.0691], ["N", 0.6667, 0.3333, 0.0691], ["N", 0.8333, 0.6667, 0.0691], ["N", 0.8333, 0.1667, 0.0691], ["Ga", 0.0, 0.5, 0.1109], ["Ga", 0.1667, 0.8333, 0.1109], ["Ga", 0.0, 0.0, 0.1109], ["Ga", 0.1667, 0.3333, 0.1109], ["Ga", 0.3333, 0.6667, 0.1109], ["Ga", 0.3333, 0.1667, 0.1109], ["Ga", 0.5, 0.5, 0.1109], ["Ga", 0.6667, 0.8333, 0.1109], ["Ga", 0.5, 0.0, 0.1109], ["Ga", 0.6667, 0.3333, 0.1109], ["Ga", 0.8333, 0.6667, 0.1109], ["Ga", 0.8333, 0.1667, 0.1109], ["N", 0.1667, 0.6667, 0.1245], ["N", 0.3333, 1.0, 0.1245], ["N", 0.1667, 0.1667, 0.1245], ["N", 0.3333, 0.5, 0.1245], ["N", 0.5, 0.8333, 0.1245], ["N", 0.5, 0.3333, 0.1245], ["N", 0.6667, 0.6667, 0.1245], ["N", 0.8333, 1.0, 0.1245], ["N", 0.6667, 0.1667, 0.1245], ["N", 0.8333, 0.5, 0.1245], ["N", 0.0, 0.8333, 0.1245], ["N", 1.0, 0.3333, 0.1245], ["Ga", 0.1667, 0.6667, 0.1663], ["Ga", 0.3333, 1.0, 0.1663], ["Ga", 0.1667, 0.1667, 0.1663], ["Ga", 0.3333, 0.5, 0.1663], ["Ga", 0.5, 0.8333, 0.1663], ["Ga", 0.5, 0.3333, 0.1663], ["Ga", 0.6667, 0.6667, 0.1663], ["Ga", 0.8333, 1.0, 0.1663], ["Ga", 0.6667, 0.1667, 0.1663], ["Ga", 0.8333, 0.5, 0.1663], ["Ga", 0.0, 0.8333, 0.1663], ["Ga", 1.0, 0.3333, 0.1663], ["N", 0.0, 0.5, 0.18], ["N", 0.1667, 0.8333, 0.18], ["N", 0.0, 0.0, 0.18], ["N", 0.1667, 0.3333, 0.18], ["N", 0.3333, 0.6667, 0.18], ["N", 0.3333, 0.1667, 0.18], ["N", 0.5, 0.5, 0.18], ["N", 0.6667, 0.8333, 0.18], ["N", 0.5, 0.0, 0.18], ["N", 0.6667, 0.3333, 0.18], ["N", 0.8333, 0.6667, 0.18], ["N", 0.8333, 0.1667, 0.18], ["Ga", 0.0, 0.5, 0.2217], ["Ga", 0.1667, 0.8333, 0.2217], ["Ga", 0.0, 0.0, 0.2217], ["Ga", 0.1667, 0.3333, 0.2217], ["Ga", 0.3333, 0.6667, 0.2217], ["Ga", 0.3333, 0.1667, 0.2217], ["Ga", 0.5, 0.5, 0.2217], ["Ga", 0.6667, 0.8333, 0.2217], ["Ga", 0.5, 0.0, 0.2217], ["Ga", 0.6667, 0.3333, 0.2217], ["Ga", 0.8333, 0.6667, 0.2217], ["Ga", 0.8333, 0.1667, 0.2217], ["N", 0.1667, 0.6667, 0.2354], ["N", 0.3333, 1.0, 0.2354], ["N", 0.1667, 0.1667, 0.2354], ["N", 0.3333, 0.5, 0.2354], ["N", 0.5, 0.8333, 0.2354], ["N", 0.5, 0.3333, 0.2354], ["N", 0.6667, 0.6667, 0.2354], ["N", 0.8333, 1.0, 0.2354], ["N", 0.6667, 0.1667, 0.2354], ["N", 0.8333, 0.5, 0.2354], ["N", 0.0, 0.8333, 0.2354], ["N", 1.0, 0.3333, 0.2354], ["H", 0.3333, 1.0, 0.2572], ["H", 0.1667, 0.1667, 0.2572], ["H", 0.3333, 0.5, 0.2572], ["H", 0.5, 0.8333, 0.2572], ["H", 0.6667, 0.6667, 0.2572], ["H", 0.6667, 0.1667, 0.2572], ["H", 0.8333, 0.5, 0.2572], ["H", 0.0, 0.8333, 0.2572], ["H", 1.0, 0.3333, 0.2572], ["O", 0.0131, 0.6559, 0.6915], ["Ta", 0.6555, 0.1787, 0.6672], ["O", 0.2476, 0.0192, 0.8105], ["O", 0.5203, 0.6759, 0.9153], ["O", 0.0106, 0.8779, 0.7177], ["O", 0.5412, 0.4447, 0.8522], ["O", 0.3131, 0.7498, 0.8617], ["O", 0.0053, 0.4949, 0.639], ["O", 0.4749, 0.4762, 0.6371], ["O", 0.3188, 0.1802, 0.6363], ["O", 0.436, 0.2191, 0.7647], ["O", 0.1515, 0.5539, 0.9082], ["O", 0.8122, 0.1791, 0.8099], ["Ga", 0.1675, 0.1855, 0.9423], ["O", 0.5232, 0.0331, 0.7872], ["Ta", 0.6398, 0.1176, 0.9399], ["O", 0.7407, 0.0881, 0.7432], ["O", 0.3232, 0.6785, 0.6373], ["Ta", 0.7028, 0.4317, 0.8446], ["O", 0.2035, 0.3409, 0.9163], ["O", 0.7337, 0.2963, 0.859], ["Ta", 0.6704, 0.6716, 0.9327], ["O", 0.6465, 0.4998, 0.9149], ["O", 0.6338, 0.8023, 0.9601], ["Ta", 0.8814, 0.5324, 0.6661], ["Ta", 0.426, 0.9143, 0.8814], ["Ta", 0.7104, 0.9352, 0.7191], ["O", 0.7838, 0.5864, 0.7603], ["O", 0.1942, 0.3758, 0.6358], ["O", 0.3416, 0.8184, 0.9187], ["O", 0.1473, 0.2124, 0.6765], ["Ga", 0.4216, 0.1164, 0.7974], ["Ga", 0.4727, 0.7847, 0.9387], ["O", 0.7103, 0.7144, 0.7213], ["Ga", 0.1736, 0.5175, 0.6524], ["O", 0.5247, 0.8067, 0.7255], ["O", 0.6773, 0.028, 0.6878], ["Ta", 0.9648, 0.6295, 0.7866], ["O", 0.367, 0.5252, 0.8662], ["Ga", 0.3331, 0.8483, 0.6521], ["O", 0.1354, 0.3114, 0.965], ["Ta", 0.495, 0.5742, 0.8317], ["O", 0.0401, 0.7419, 0.7526], ["Ga", 0.0204, 0.8685, 0.9416], ["O", 0.9009, 0.1449, 0.8606], ["O", 0.8019, 0.1446, 0.6399], ["O", 0.5019, 0.9783, 0.9632], ["Ta", 0.5226, 0.3303, 0.9339], ["O", 0.1482, 0.8247, 0.9608], ["Ta", 0.3318, 0.6486, 0.714], ["O", 0.4243, 0.3368, 0.6908], ["Ta", 0.0604, 0.919, 0.819], ["O", 0.5921, 0.2213, 0.9141], ["O", 0.1425, 0.3215, 0.7984], ["Ta", 0.6149, 0.4131, 0.7761], ["O", 0.1916, 0.5155, 0.6905], ["O", 0.3164, 0.9869, 0.7316], ["O", 0.2122, 0.141, 0.7197], ["O", 0.05, 0.5256, 0.9577], ["Ga", 0.9244, 0.7473, 0.8839], ["O", 0.7126, 0.5251, 0.682], ["O", 0.9236, 0.8097, 0.7895], ["O", 0.8611, 0.6338, 0.6367], ["Ta", 0.3924, 0.1842, 0.7228], ["Ga", 0.2049, 0.0626, 0.8822], ["O", 0.7251, 0.3183, 0.7646], ["Ga", 0.7417, 0.14, 0.8485], ["O", 0.9853, 0.9946, 0.6432], ["O", 0.1189, 0.0372, 0.9157], ["O", 0.3117, 0.797, 0.6902], ["O", 0.1898, 0.9522, 0.6818], ["O", 0.0665, 0.7334, 0.817], ["Ta", 0.2147, 0.4969, 0.7834], ["O", 0.3569, 0.6033, 0.8086], ["O", 0.5477, 0.4967, 0.9608], ["Ta", 0.5817, 0.5342, 0.704], ["O", 0.498, 0.0078, 0.6405], ["Ta", 0.8748, 0.7881, 0.747], ["O", 0.3905, 0.2668, 0.9027], ["O", 0.047, 0.9025, 0.8599], ["O", 0.3265, 0.6369, 0.9601], ["O", 0.8671, 0.969, 0.6916], ["Ta", 0.1699, 0.8181, 0.7154], ["Ga", 0.1491, 0.6965, 0.9325], ["O", 0.1783, 0.8278, 0.6359], ["O", 0.0394, 0.7543, 0.9124], ["O", 0.0566, 0.523, 0.7826], ["O", 0.5954, 0.9793, 0.9114], ["Ga", 0.8067, 0.9886, 0.654], ["O", 0.3385, 0.0171, 0.8754], ["Ga", 0.1709, 0.462, 0.941], ["O", 0.5714, 0.9955, 0.8543], ["O", 0.6622, 0.3021, 0.6377], ["O", 0.298, 0.518, 0.7476], ["O", 0.6198, 0.2753, 0.9635], ["O", 0.3435, 0.2163, 0.9589], ["Ta", 0.3265, 0.3254, 0.6559], ["O", 0.8108, 0.3427, 0.6822], ["O", 0.5366, 0.5058, 0.7956], ["O", 0.1055, 0.4178, 0.8486], ["Ta", 0.0592, 0.2336, 0.8386], ["O", 0.8069, 0.1699, 0.9591], ["O", 0.813, 0.7854, 0.9066], ["Ta", 0.7064, 0.1525, 0.7771], ["O", 0.6738, 0.8292, 0.639], ["O", 0.0321, 0.019, 0.963], ["Ga", 0.2191, 0.5669, 0.8721], ["O", 0.6418, 0.7355, 0.8366], ["O", 0.5216, 0.1683, 0.6949], ["Ga", 0.3208, 0.3681, 0.8867], ["O", 0.5449, 0.4156, 0.7365], ["O", 0.1972, 0.2146, 0.8611], ["O", 0.8406, 0.7245, 0.9599], ["O", 0.4594, 0.5938, 0.6928], ["O", 0.8344, 0.9306, 0.751], ["O", 0.7902, 0.501, 0.8073], ["O", 0.5652, 0.2851, 0.8116], ["Ta", 0.0698, 0.024, 0.6841], ["O", 0.2294, 0.7062, 0.7376], ["O", 0.0186, 0.0618, 0.817], ["O", 0.8372, 0.5922, 0.8621]]}, "structure_after_r2scan": {"lattice_angstrom": [[9.567, 5.524, 0.0], [-9.567, 5.524, 0.0], [0.0, 0.0, 46.85]], "sites_fractional": [["Ga", 0.999, 0.5006, 0.5982], ["Ga", 0.1668, 0.8316, 0.5984], ["Ga", 0.0011, 0.9984, 0.6019], ["Ga", 0.1687, 0.3372, 0.5964], ["Ga", 0.335, 0.6692, 0.5977], ["Ga", 0.334, 0.1656, 0.5969], ["Ga", 0.5016, 0.5011, 0.5984], ["Ga", 0.6675, 0.8315, 0.6006], ["Ga", 0.5026, 0.0028, 0.6], ["Ga", 0.6648, 0.3296, 0.5989], ["Ga", 0.8354, 0.6639, 0.5997], ["Ga", 0.8305, 0.165, 0.6001], ["N", 0.1653, 0.6636, 0.5841], ["N", 0.3361, 0.0008, 0.585], ["N", 0.1645, 0.1657, 0.5857], ["N", 0.3369, 0.5039, 0.584], ["N", 0.5027, 0.836, 0.5859], ["N", 0.5012, 0.3335, 0.5849], ["N", 0.6696, 0.666, 0.586], ["N", 0.8366, 0.0008, 0.5866], ["N", 0.6668, 0.1649, 0.585], ["N", 0.8315, 0.4958, 0.585], ["N", 0.9996, 0.8341, 0.5861], ["N", 0.9977, 0.3317, 0.5858], ["Ga", 0.1664, 0.6662, 0.5431], ["Ga", 0.3343, 0.9999, 0.5435], ["Ga", 0.1653, 0.1654, 0.5436], ["Ga", 0.3344, 0.5012, 0.5429], ["Ga", 0.501, 0.8343, 0.544], ["Ga", 0.5007, 0.3337, 0.5434], ["Ga", 0.6675, 0.667, 0.544], ["Ga", 0.8342, 0.0002, 0.5446], ["Ga", 0.6665, 0.1661, 0.5436], ["Ga", 0.833, 0.4995, 0.5435], ["Ga", 0.9997, 0.8339, 0.5442], ["Ga", 0.9987, 0.3328, 0.5436], ["N", 0.0, 0.5, 0.5298], ["N", 0.1667, 0.8333, 0.5298], ["N", 0.0, 0.0, 0.5298], ["N", 0.1667, 0.3333, 0.5298], ["N", 0.3333, 0.6667, 0.5298], ["N", 0.3333, 0.1667, 0.5298], ["N", 0.5, 0.5, 0.5298], ["N", 0.6667, 0.8333, 0.5298], ["N", 0.5, 0.0, 0.5298], ["N", 0.6667, 0.3333, 0.5298], ["N", 0.8333, 0.6667, 0.5298], ["N", 0.8333, 0.1667, 0.5298], ["Ga", 0.0, 0.5, 0.488], ["Ga", 0.1667, 0.8333, 0.488], ["Ga", 0.0, 0.0, 0.488], ["Ga", 0.1667, 0.3333, 0.488], ["Ga", 0.3333, 0.6667, 0.488], ["Ga", 0.3333, 0.1667, 0.488], ["Ga", 0.5, 0.5, 0.488], ["Ga", 0.6667, 0.8333, 0.488], ["Ga", 0.5, 0.0, 0.488], ["Ga", 0.6667, 0.3333, 0.488], ["Ga", 0.8333, 0.6667, 0.488], ["Ga", 0.8333, 0.1667, 0.488], ["N", 0.1667, 0.6667, 0.4743], ["N", 0.3333, 1.0, 0.4743], ["N", 0.1667, 0.1667, 0.4743], ["N", 0.3333, 0.5, 0.4743], ["N", 0.5, 0.8333, 0.4743], ["N", 0.5, 0.3333, 0.4743], ["N", 0.6667, 0.6667, 0.4743], ["N", 0.8333, 1.0, 0.4743], ["N", 0.6667, 0.1667, 0.4743], ["N", 0.8333, 0.5, 0.4743], ["N", 0.0, 0.8333, 0.4743], ["N", 1.0, 0.3333, 0.4743], ["Ga", 0.1667, 0.6667, 0.4326], ["Ga", 0.3333, 1.0, 0.4326], ["Ga", 0.1667, 0.1667, 0.4326], ["Ga", 0.3333, 0.5, 0.4326], ["Ga", 0.5, 0.8333, 0.4326], ["Ga", 0.5, 0.3333, 0.4326], ["Ga", 0.6667, 0.6667, 0.4326], ["Ga", 0.8333, 1.0, 0.4326], ["Ga", 0.6667, 0.1667, 0.4326], ["Ga", 0.8333, 0.5, 0.4326], ["Ga", 0.0, 0.8333, 0.4326], ["Ga", 1.0, 0.3333, 0.4326], ["N", 0.0, 0.5, 0.4189], ["N", 0.1667, 0.8333, 0.4189], ["N", 0.0, 0.0, 0.4189], ["N", 0.1667, 0.3333, 0.4189], ["N", 0.3333, 0.6667, 0.4189], ["N", 0.3333, 0.1667, 0.4189], ["N", 0.5, 0.5, 0.4189], ["N", 0.6667, 0.8333, 0.4189], ["N", 0.5, 0.0, 0.4189], ["N", 0.6667, 0.3333, 0.4189], ["N", 0.8333, 0.6667, 0.4189], ["N", 0.8333, 0.1667, 0.4189], ["Ga", 0.0, 0.5, 0.3771], ["Ga", 0.1667, 0.8333, 0.3771], ["Ga", 0.0, 0.0, 0.3771], ["Ga", 0.1667, 0.3333, 0.3771], ["Ga", 0.3333, 0.6667, 0.3771], ["Ga", 0.3333, 0.1667, 0.3771], ["Ga", 0.5, 0.5, 0.3771], ["Ga", 0.6667, 0.8333, 0.3771], ["Ga", 0.5, 0.0, 0.3771], ["Ga", 0.6667, 0.3333, 0.3771], ["Ga", 0.8333, 0.6667, 0.3771], ["Ga", 0.8333, 0.1667, 0.3771], ["N", 0.1667, 0.6667, 0.3635], ["N", 0.3333, 1.0, 0.3635], ["N", 0.1667, 0.1667, 0.3635], ["N", 0.3333, 0.5, 0.3635], ["N", 0.5, 0.8333, 0.3635], ["N", 0.5, 0.3333, 0.3635], ["N", 0.6667, 0.6667, 0.3635], ["N", 0.8333, 1.0, 0.3635], ["N", 0.6667, 0.1667, 0.3635], ["N", 0.8333, 0.5, 0.3635], ["N", 0.0, 0.8333, 0.3635], ["N", 1.0, 0.3333, 0.3635], ["H", 0.3333, 1.0, 0.3417], ["H", 0.1667, 0.1667, 0.3417], ["H", 0.3333, 0.5, 0.3417], ["H", 0.5, 0.8333, 0.3417], ["H", 0.6667, 0.6667, 0.3417], ["H", 0.6667, 0.1667, 0.3417], ["H", 0.8333, 0.5, 0.3417], ["H", 0.0, 0.8333, 0.3417], ["H", 1.0, 0.3333, 0.3417], ["Ga", 0.0049, 0.5048, 0.9967], ["Ga", 0.1649, 0.8331, 0.9998], ["Ga", 0.0008, 0.0017, 0.0017], ["Ga", 0.1626, 0.3314, 0.0031], ["Ga", 0.331, 0.6618, 0.9994], ["Ga", 0.3335, 0.1727, 0.9988], ["Ga", 0.503, 0.499, 0.9994], ["Ga", 0.6629, 0.8307, 0.999], ["Ga", 0.497, 0.9975, 0.0031], ["Ga", 0.6635, 0.3297, 0.001], ["Ga", 0.8332, 0.6735, 0.9983], ["Ga", 0.8327, 0.1683, 0.999], ["N", 0.1681, 0.668, 0.0134], ["N", 0.3308, 0.0036, 0.0128], ["N", 0.1681, 0.1674, 0.0149], ["N", 0.3353, 0.4982, 0.0135], ["N", 0.4966, 0.829, 0.0139], ["N", 0.4996, 0.3332, 0.0142], ["N", 0.666, 0.6671, 0.0136], ["N", 0.8303, 0.9999, 0.0126], ["N", 0.6663, 0.1652, 0.0146], ["N", 0.8343, 0.5027, 0.0105], ["N", 0.9993, 0.8335, 0.0142], ["N", 0.9951, 0.336, 0.0136], ["Ga", 0.1668, 0.6666, 0.0549], ["Ga", 0.3321, 0.0008, 0.0551], ["Ga", 0.1675, 0.1666, 0.056], ["Ga", 0.3346, 0.5004, 0.0553], ["Ga", 0.4996, 0.8318, 0.0554], ["Ga", 0.4995, 0.3333, 0.0555], ["Ga", 0.6668, 0.6667, 0.055], ["Ga", 0.8324, 1.0, 0.0548], ["Ga", 0.6674, 0.1669, 0.0558], ["Ga", 0.8345, 0.5012, 0.054], ["Ga", 0.9997, 0.8328, 0.0554], ["Ga", 0.9983, 0.334, 0.0552], ["N", 0.0, 0.5, 0.0691], ["N", 0.1667, 0.8333, 0.0691], ["N", 0.0, 0.0, 0.0691], ["N", 0.1667, 0.3333, 0.0691], ["N", 0.3333, 0.6667, 0.0691], ["N", 0.3333, 0.1667, 0.0691], ["N", 0.5, 0.5, 0.0691], ["N", 0.6667, 0.8333, 0.0691], ["N", 0.5, 0.0, 0.0691], ["N", 0.6667, 0.3333, 0.0691], ["N", 0.8333, 0.6667, 0.0691], ["N", 0.8333, 0.1667, 0.0691], ["Ga", 0.0, 0.5, 0.1109], ["Ga", 0.1667, 0.8333, 0.1109], ["Ga", 0.0, 0.0, 0.1109], ["Ga", 0.1667, 0.3333, 0.1109], ["Ga", 0.3333, 0.6667, 0.1109], ["Ga", 0.3333, 0.1667, 0.1109], ["Ga", 0.5, 0.5, 0.1109], ["Ga", 0.6667, 0.8333, 0.1109], ["Ga", 0.5, 0.0, 0.1109], ["Ga", 0.6667, 0.3333, 0.1109], ["Ga", 0.8333, 0.6667, 0.1109], ["Ga", 0.8333, 0.1667, 0.1109], ["N", 0.1667, 0.6667, 0.1245], ["N", 0.3333, 1.0, 0.1245], ["N", 0.1667, 0.1667, 0.1245], ["N", 0.3333, 0.5, 0.1245], ["N", 0.5, 0.8333, 0.1245], ["N", 0.5, 0.3333, 0.1245], ["N", 0.6667, 0.6667, 0.1245], ["N", 0.8333, 1.0, 0.1245], ["N", 0.6667, 0.1667, 0.1245], ["N", 0.8333, 0.5, 0.1245], ["N", 0.0, 0.8333, 0.1245], ["N", 1.0, 0.3333, 0.1245], ["Ga", 0.1667, 0.6667, 0.1663], ["Ga", 0.3333, 1.0, 0.1663], ["Ga", 0.1667, 0.1667, 0.1663], ["Ga", 0.3333, 0.5, 0.1663], ["Ga", 0.5, 0.8333, 0.1663], ["Ga", 0.5, 0.3333, 0.1663], ["Ga", 0.6667, 0.6667, 0.1663], ["Ga", 0.8333, 1.0, 0.1663], ["Ga", 0.6667, 0.1667, 0.1663], ["Ga", 0.8333, 0.5, 0.1663], ["Ga", 0.0, 0.8333, 0.1663], ["Ga", 1.0, 0.3333, 0.1663], ["N", 0.0, 0.5, 0.18], ["N", 0.1667, 0.8333, 0.18], ["N", 0.0, 0.0, 0.18], ["N", 0.1667, 0.3333, 0.18], ["N", 0.3333, 0.6667, 0.18], ["N", 0.3333, 0.1667, 0.18], ["N", 0.5, 0.5, 0.18], ["N", 0.6667, 0.8333, 0.18], ["N", 0.5, 0.0, 0.18], ["N", 0.6667, 0.3333, 0.18], ["N", 0.8333, 0.6667, 0.18], ["N", 0.8333, 0.1667, 0.18], ["Ga", 0.0, 0.5, 0.2217], ["Ga", 0.1667, 0.8333, 0.2217], ["Ga", 0.0, 0.0, 0.2217], ["Ga", 0.1667, 0.3333, 0.2217], ["Ga", 0.3333, 0.6667, 0.2217], ["Ga", 0.3333, 0.1667, 0.2217], ["Ga", 0.5, 0.5, 0.2217], ["Ga", 0.6667, 0.8333, 0.2217], ["Ga", 0.5, 0.0, 0.2217], ["Ga", 0.6667, 0.3333, 0.2217], ["Ga", 0.8333, 0.6667, 0.2217], ["Ga", 0.8333, 0.1667, 0.2217], ["N", 0.1667, 0.6667, 0.2354], ["N", 0.3333, 1.0, 0.2354], ["N", 0.1667, 0.1667, 0.2354], ["N", 0.3333, 0.5, 0.2354], ["N", 0.5, 0.8333, 0.2354], ["N", 0.5, 0.3333, 0.2354], ["N", 0.6667, 0.6667, 0.2354], ["N", 0.8333, 1.0, 0.2354], ["N", 0.6667, 0.1667, 0.2354], ["N", 0.8333, 0.5, 0.2354], ["N", 0.0, 0.8333, 0.2354], ["N", 1.0, 0.3333, 0.2354], ["H", 0.3333, 1.0, 0.2572], ["H", 0.1667, 0.1667, 0.2572], ["H", 0.3333, 0.5, 0.2572], ["H", 0.5, 0.8333, 0.2572], ["H", 0.6667, 0.6667, 0.2572], ["H", 0.6667, 0.1667, 0.2572], ["H", 0.8333, 0.5, 0.2572], ["H", 0.0, 0.8333, 0.2572], ["H", 1.0, 0.3333, 0.2572], ["O", 0.0172, 0.6562, 0.6913], ["Ta", 0.6549, 0.1782, 0.6673], ["O", 0.2415, 0.0268, 0.8105], ["O", 0.5132, 0.6679, 0.9153], ["O", 0.0109, 0.8767, 0.7166], ["O", 0.5375, 0.4522, 0.8521], ["O", 0.3075, 0.7518, 0.8618], ["O", 0.006, 0.4941, 0.639], ["O", 0.4778, 0.4777, 0.6373], ["O", 0.3208, 0.1822, 0.6363], ["O", 0.4354, 0.223, 0.7647], ["O", 0.145, 0.553, 0.9078], ["O", 0.8103, 0.1806, 0.811], ["Ga", 0.1623, 0.185, 0.9422], ["O", 0.5188, 0.037, 0.7892], ["Ta", 0.6341, 0.113, 0.9404], ["O", 0.7265, 0.079, 0.7444], ["O", 0.3232, 0.6782, 0.6375], ["Ta", 0.6969, 0.4347, 0.8447], ["O", 0.2008, 0.3426, 0.916], ["O", 0.7268, 0.2987, 0.8593], ["Ta", 0.6653, 0.6667, 0.9326], ["O", 0.6428, 0.4948, 0.9146], ["O", 0.6285, 0.7984, 0.9599], ["Ta", 0.8836, 0.5322, 0.6663], ["Ta", 0.4183, 0.915, 0.8819], ["Ta", 0.7089, 0.9347, 0.7194], ["O", 0.7843, 0.5885, 0.7602], ["O", 0.197, 0.3767, 0.6357], ["O", 0.3349, 0.8173, 0.9189], ["O", 0.1512, 0.2158, 0.6767], ["Ga", 0.4167, 0.121, 0.7979], ["Ga", 0.4692, 0.7821, 0.9378], ["O", 0.709, 0.7169, 0.7215], ["Ga", 0.1741, 0.5163, 0.6523], ["O", 0.5227, 0.8043, 0.7254], ["O", 0.6772, 0.0272, 0.6878], ["Ta", 0.9614, 0.6326, 0.7868], ["O", 0.3604, 0.5283, 0.8655], ["Ga", 0.3328, 0.8475, 0.6524], ["O", 0.1322, 0.3113, 0.9649], ["Ta", 0.4906, 0.5805, 0.8313], ["O", 0.0407, 0.7461, 0.7526], ["Ga", 0.0161, 0.8679, 0.9417], ["O", 0.8962, 0.1488, 0.8616], ["O", 0.802, 0.1444, 0.6399], ["O", 0.4959, 0.9786, 0.9637], ["Ta", 0.5164, 0.3256, 0.9334], ["O", 0.1427, 0.8227, 0.9608], ["Ta", 0.3299, 0.647, 0.7142], ["O", 0.4289, 0.3367, 0.6908], ["Ta", 0.0548, 0.9221, 0.8191], ["O", 0.5747, 0.2069, 0.914], ["O", 0.1337, 0.3206, 0.7978], ["Ta", 0.6132, 0.4169, 0.7763], ["O", 0.1906, 0.5143, 0.6904], ["O", 0.3159, 0.9873, 0.732], ["O", 0.2126, 0.1426, 0.7203], ["O", 0.0464, 0.5249, 0.9577], ["Ga", 0.9206, 0.7507, 0.8837], ["O", 0.7189, 0.5275, 0.6836], ["O", 0.9209, 0.8137, 0.7889], ["O", 0.8598, 0.632, 0.6371], ["Ta", 0.3916, 0.184, 0.723], ["Ga", 0.2021, 0.0697, 0.8821], ["O", 0.7205, 0.3172, 0.7658], ["Ga", 0.7366, 0.1423, 0.8494], ["O", 0.9884, 0.9967, 0.6431], ["O", 0.1135, 0.0378, 0.9155], ["O", 0.3118, 0.7969, 0.6906], ["O", 0.1941, 0.9566, 0.6818], ["O", 0.0613, 0.7379, 0.8173], ["Ta", 0.2078, 0.496, 0.7828], ["O", 0.3498, 0.6029, 0.808], ["O", 0.5437, 0.4929, 0.9607], ["Ta", 0.5813, 0.5342, 0.7038], ["O", 0.4982, 0.0067, 0.6408], ["Ta", 0.8757, 0.7905, 0.7464], ["O", 0.3842, 0.2671, 0.9017], ["O", 0.0411, 0.9058, 0.86], ["O", 0.3235, 0.6356, 0.9598], ["O", 0.8704, 0.9743, 0.6917], ["Ta", 0.1698, 0.8187, 0.7157], ["Ga", 0.1419, 0.6945, 0.9324], ["O", 0.1784, 0.8271, 0.6361], ["O", 0.0324, 0.7531, 0.9124], ["O", 0.0519, 0.526, 0.7828], ["O", 0.5883, 0.9708, 0.9122], ["Ga", 0.808, 0.9903, 0.6545], ["O", 0.3282, 0.0146, 0.8754], ["Ga", 0.1678, 0.4624, 0.9407], ["O", 0.5659, 0.9992, 0.8554], ["O", 0.6588, 0.3001, 0.6378], ["O", 0.2935, 0.5154, 0.7472], ["O", 0.62, 0.2769, 0.9628], ["O", 0.3388, 0.2147, 0.9587], ["Ta", 0.3294, 0.327, 0.656], ["O", 0.8123, 0.3416, 0.6821], ["O", 0.5377, 0.5127, 0.7956], ["O", 0.0995, 0.4196, 0.8478], ["Ta", 0.0502, 0.2341, 0.8382], ["O", 0.801, 0.1651, 0.9595], ["O", 0.8054, 0.7828, 0.9063], ["Ta", 0.7009, 0.1511, 0.7783], ["O", 0.6781, 0.8304, 0.639], ["O", 0.0295, 0.0183, 0.9632], ["Ga", 0.2118, 0.5678, 0.8716], ["O", 0.6343, 0.7438, 0.8362], ["O", 0.5227, 0.1665, 0.6953], ["Ga", 0.3176, 0.3727, 0.8861], ["O", 0.5447, 0.4228, 0.7371], ["O", 0.1912, 0.2184, 0.8605], ["O", 0.8363, 0.7226, 0.9598], ["O", 0.4574, 0.5925, 0.6926], ["O", 0.8415, 0.9375, 0.7496], ["O", 0.7862, 0.5042, 0.8076], ["O", 0.559, 0.2907, 0.812], ["Ta", 0.072, 0.0261, 0.6835], ["O", 0.2271, 0.7051, 0.7378], ["O", 0.0074, 0.0612, 0.8172], ["O", 0.833, 0.5959, 0.8618]]}, "definitions": "The barrier for holes is the channel's valence edge less the insulator's, and that for electrons is the insulator's conduction edge less the channel's. By our own rule, the glass's valence edge passes over one filled level for every 20 anions, which in oxides usually puts it 0.2 to 0.7 eV under the highest, and with nitrogen can put it further. Its conduction edge passes over up to as many empty levels that are spread over fewer than ten atoms.", "run_times": ["r²SCAN and HSE06 on the channel's crystal (4 atoms): 11 s on 16 vCPUs (Intel Xeon).", "melt, quench and vibrations of the glass with PET-MAD, 6 runs (105 atoms): 2,636 to 2,889 s each on 4 vCPUs (AMD EPYC).", "r²SCAN relaxation of the glass in the DFT code, 6 runs (105 atoms): 192 to 932 s each on 16 vCPUs (AMD EPYC, Intel Xeon).", "levels of the glass in the DFT code, once with HSE06 and twice with dielectric-dependent PBE0, 6 runs (105 atoms): 303 to 545 s each on 16 vCPUs (AMD EPYC, Intel Xeon).", "melt and quench of the insulator on the channel with PET-MAD, 10 runs (289 atoms): 1,461 to 2,188 s each on 16 vCPUs (AMD EPYC).", "r²SCAN relaxation of the stack in the DFT code, 10 runs (379 atoms): 429 to 656 s each on 16 vCPUs (AMD EPYC, Intel Xeon)."]}